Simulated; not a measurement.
{"formula": "SrGa2I4", "space_group": "C2/m", "property": "band gap", "method": {"name": "HSE06, without phonons or spin–orbit coupling, but for the values that name the coupling", "program": "dft", "known_error": "In our tests on 31 oxides and halides of Zn, Cd, Ga, In, Ge, Sn or Sb, HSE06's gap was nearly always narrower than the measured one, by 0.55 eV on average."}, "notes": ["The change that spin–orbit coupling makes to the gap is from HSE06 made self-consistent with it.", "Coordinates of k are in the reciprocal axes of the conventional cell."], "values": {"band_gap_eV": 3.03, "gap_type": "direct", "valence_top_at": "zone-boundary point k = (1, 0, 0)", "conduction_bottom_at": "zone-boundary point k = (1, 0, 0)", "least_direct_gap_eV": 3.03, "band_gap_with_spin_orbit_eV": 2.93, "least_direct_gap_with_spin_orbit_eV": 2.93}, "structure": {"cell": {"a": 17.173, "b": 4.696, "c": 7.848, "beta": 116.8}, "sites": [["Sr", "2a", 0, 0, 0], ["Ga", "4i", 0.2652, 0, 0.2871], ["I", "4i", 0.1227, 0, 0.4633], ["I", "4i", 0.377, 0, 0.0405]], "relaxed_in": "r²SCAN+rVV10", "starting_structure": "a calculated one from the Alexandria database"}, "ground_state": {"method": "r²SCAN+rVV10", "program": "dft", "energy_above_hull_meV_per_atom": 116, "band_gap_eV": 2.63, "band_gap_with_spin_orbit_eV": 2.55, "magnetic_order": "none"}, "run_times": {"this_property": ["HSE06 single point with band energies (7 atoms, 36 k-points, bands at 4 k-points): 24 s on 16 vCPUs (Intel Xeon).", "HSE06 single point (7 atoms, 16 k-points): 9 s on 16 vCPUs (Intel Xeon).", "HSE06+SOC single point (7 atoms, 16 k-points): 43 s on 16 vCPUs (Intel Xeon).", "Together these used 20 vCPU-minutes."]}}